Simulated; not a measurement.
{"formula": "La4IrS3", "space_group": "Cmmm", "property": "electric field gradients and quadrupole couplings", "method": {"name": "r²SCAN+rVV10", "program": "dft", "known_error": "These runs use's own PAW data, which differ from the ground state's."}, "notes": ["The gradients are for atoms at rest. Vzz is the tensor's principal value of largest size. A coupling is the size of eQVzz/h, for the isotope's tabulated quadrupole moment Q (Stone, IAEA, INDC(NDS)-0833, 2021). A site's number counts its element's sites in the structure's order.", "Spin–orbit coupling is left out, which can move the gradients at and beside Ir. In our tests it moved some heavy elements' by next to nothing, and Bi's in Bi₂Se₃ by over half."], "values": {"sites": {"La1": {"Vzz_1e21_V_per_m2": 2.14, "asymmetry": 0.5, "isotope": "139La", "quadrupole_coupling_size_MHz": 10.6, "highest_NQR_line_MHz": 2.22}, "La2": {"Vzz_1e21_V_per_m2": -3.29, "asymmetry": 0.29, "isotope": "139La", "quadrupole_coupling_size_MHz": 16.4, "highest_NQR_line_MHz": 3.49}, "Ir": {"Vzz_1e21_V_per_m2": -34.5, "asymmetry": 0.12, "Vzz_axis": "along b (towards a neighbouring La)", "isotope": "191Ir", "quadrupole_coupling_size_MHz": 681, "highest_NQR_line_MHz": 341}, "S1": {"Vzz_1e21_V_per_m2": -0.2, "asymmetry": 0.43, "isotope": "33S", "quadrupole_coupling_size_MHz": 0.344, "highest_NQR_line_MHz": 0.177}, "S2": {"Vzz_1e21_V_per_m2": 1.0, "asymmetry": 0.48, "isotope": "33S", "quadrupole_coupling_size_MHz": 1.68, "highest_NQR_line_MHz": 0.87}}}, "structure": {"cell": {"a": 8.397, "b": 12.011, "c": 4.12}, "sites": [["La", "4g", 0.2664, 0, 0], ["La", "4j", 0, 0.2485, 0.5], ["Ir", "2c", 0.5, 0, 0.5], ["S", "2d", 0, 0, 0.5], ["S", "4e", 0.25, 0.25, 0]], "relaxed_in": "r²SCAN+rVV10", "starting_structure": "a calculated one from the Alexandria database"}, "ground_state": {"method": "r²SCAN+rVV10", "program": "dft", "energy_above_hull_meV_per_atom": 32, "magnetic_order": "none"}, "notes_on_the_results": {"notes": ["By Löwdin's projections in the DFT code, Ir's d orbitals hold 8.13 electrons, and dxy + dx²−y² − (dxz + dyz)/2 − dz² is +0.02, with z along the axis of Vzz. These counts move charge from anions to cations, so they compare only between sites with like neighbours, and to about 0.03 electron. A positive imbalance makes Vzz more positive, but uneven p orbitals, which aren't counted, often outweigh it.", "The gradient at Ir is less sure than the known error says.", "At La1, La2, S1 and S2, a coarser mesh of k-points may change the gradient by up to a quarter, or by 0.04 × 10²¹ V/m² where it is small."]}, "run_times": {"this_property": ["r²SCAN+rVV10 single point with electric field gradients (8 atoms, 1,920 k-points): 3.5 min on 4 vCPUs (Intel Xeon).", "r²SCAN+rVV10 single point with electric field gradients on a coarser k-mesh as a check (8 atoms, 960 k-points): 38 s on 4 vCPUs (Intel Xeon).", "r²SCAN+rVV10 single point (8 atoms, 432 k-points): 12 s on 16 vCPUs (Intel Xeon).", "Together these used 20 vCPU-minutes."]}}